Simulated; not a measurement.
{"film": "amorphous In–Ga oxide (In:Ga = 1:2)", "defect": "one added H", "method": "Plane-wave PAW DFT in VASP 6.6.1, with the potentials In_d, Ga_d_GW, Zn, O and H, at 450 eV, in a periodic amorphous cell of about 72 metal atoms, made self-consistent at the one k-point (¼, ¼, ¼). Each run begins with a rough one in PBEsol, which in a charged cell gives a BRMIX warning, as it starts from neutral atoms. Every run is a single point at a structure that r²SCAN relaxed in our DFT code, in a cell that a learned potential had quenched. A defect's structure is a minimum from a search about one site. It needn't be the lowest there, nor its charge the stable one. The cell has one defect for about 100 O, and a uniform background cancels any charge. Its O are matched to the perfect film's by the least movement, which also names any vacant site, and a distance from the defect is from the nearest of that site and its H. r²SCAN and LAK are meta-GGAs, and HSE06 is a screened hybrid. A quadrupole coupling, as NMR sees it, is C_Q = eQV_zz/h, where V_zz is the largest principal value in size of the electric field gradient at the nucleus, with the atoms at rest and no spin. η is that tensor's asymmetry, from 0 to 1, and near 1 the sign of C_Q means little. Q is 2.85783 for ²H, −25.58 for ¹⁷O, 772 for ¹¹⁵In, 107 for ⁷¹Ga and 122 for ⁶⁷Zn, in mb (Pyykkö, Mol. Phys. 116, 1328, 2018), the last good to 8%. The cores are frozen, so their polarisation is left out. The atoms described are any H, any hydroxyl's O, the nearest metal to any H on metal and, where electrons are trapped, the nearby metal or pair of metals whose spheres gain most s electrons in r²SCAN. Beside an H, those must also match the metals that hold the electrons in our DFT code. If that leaves no O or no metal, the most changed one is added, which is that within 4 Å whose 1s level the defect moves most, up or down. In, Ga and Zn count as bonded to O within 2.65, 2.35 and 2.5 Å, and to H within 2.45, 2.2 and 2.25, and H to O within 1.3.", "film's_making": "The film is modelled by 8 cubic, periodic and stoichiometric cells of 180 atoms, with no surface and no hydrogen of their own. A learned potential cooled each from a melt, at 10 K/ps from 1,900 to 700 K, at no pressure. r²SCAN relaxed the cells to zero pressure, though a cube keeps a shear stress of about 1 GPa, and aged them: it put a vacancy (neutral, and +2) or a proton at each O, or a hydride beside each metal atom, relaxed, undid that and relaxed again, and kept any form that was over 0.04 eV lower with no O–O or metal–metal bond. A wider search can still find lower ones. A sputtered or ALD film isn't made so, and its structure may differ.", "known_errors": "Against PySCF's r²SCAN with all electrons in 11 small molecules, the gradients at In, Ga and Zn were on average 10 to 12% too small with the usual potentials, and 2 to 4% with semicore ones, which free the next s and p shells. With either they were about 4% too small at O, and 3% too large at H. In four cells of amorphous InGaZnO₄, semicore potentials raised In's by 10%, Ga's by 9% and Zn's by 4%. No value here is corrected for that. In five defects' cells with the usual potentials, a cutoff of 600 eV or four k-points moved an element's in r²SCAN by under 1% on average. No larger cell was tried, and no second code has repeated a film.", "lab_check": "Against seven measured couplings of Zn, Ga and O in crystalline oxides and hydroxides, r²SCAN's median miss was 20%, which misses our bar of 15%, LAK's 20% and HSE06's 18%. r²SCAN's were 20 to 26% too small at three Ga, 43% at the one Zn, and up to 17% too large at three O. With semicore potentials, which we tried afterwards, its median miss was 18%. We found none at In or H, or in a film.", "series": "Quadrupole couplings: added H atoms in amorphous In–Ga oxide (In:Ga = 1:2)", "cell": {"name": "cell 2, site 159", "atoms_with_no_defect": "In24 Ga48 O108", "side_Å": 13.1, "film's_density_g/cm³": 5.82}, "charge": "+1", "hydrogen_is": "a hydroxyl", "atoms_within_4_Å_of_the_defect_or_described_below,_by_their_numbers_in_this_cell,_xyz_in_Å": "H 180: 0.00 0.00 0.00; O 159: -0.54 0.43 -0.73; O 138: 1.19 -0.37 1.01; Ga 43: 1.53 -1.94 0.03; In 20: -1.02 2.37 0.16; In 17: 0.63 0.27 -2.50; O 96: 1.93 1.54 -1.36; O 142: -0.09 -2.85 0.18; In 23: 2.43 1.37 0.64; In 15: 0.06 -0.78 2.76; O 82: 1.81 -1.43 -1.77; O 100: 0.70 2.65 1.18; O 133: -1.91 -1.06 2.10; In 22: -2.45 0.14 -1.96; O 79: -2.84 1.55 -0.46; O 104: -1.22 -1.68 -2.82; In 6: -2.12 -2.81 1.00; O 75: -1.13 1.03 -3.39; O 89: -0.36 1.16 3.53; O 146: -3.26 -1.69 -1.26; O 105: -2.31 2.60 1.97", "about_this_form": ["The film doesn't go back once this defect is undone, so its changes include a lasting rearrangement."], "nuclei": [{"nucleus": "²H of atom 180", "is": "a hydroxyl's H", "neighbours_(and_how_many_O_each_metal_has)": "nearest O at 1.000 and 1.61 Å; its O has In at 2.13 Å (6 O), In at 2.19 Å (5 O), In at 2.30 Å (6 O)", "C_Q_MHz": {"r²SCAN": 0.193, "LAK": 0.19, "HSE06": 0.193}, "η": {"r²SCAN": 0.1, "LAK": 0.1, "HSE06": 0.1}}, {"nucleus": "¹⁷O of atom 159", "is": "a hydroxyl's O", "neighbours_(and_how_many_O_each_metal_has)": "In at 2.13 Å (6 O), In at 2.19 Å (5 O), In at 2.30 Å (6 O); H at 1.000 Å", "from_the_defect_Å": 1.0, "in_the_perfect_film": "In at 2.11 Å (6 O), In at 2.20 Å (5 O), In at 2.24 Å (5 O), In at 2.29 Å (6 O)", "moved_from_there_Å": 0.49, "in_the_perfect_film_in_r²SCAN": {"C_Q_MHz": 2.48, "η": 0.8}, "C_Q_MHz": {"r²SCAN": -4.61, "LAK": -4.86, "HSE06": -4.62}, "η": {"r²SCAN": 0.84, "LAK": 0.75, "HSE06": 0.87}}, {"nucleus": "⁷¹Ga of atom 43", "is": "the most changed metal within 4 Å", "neighbours": "O at 1.86, 1.87, 1.88 and 1.89 Å; nearest metal Ga at 2.91 Å", "from_the_defect_Å": 2.47, "in_the_perfect_film": "O at 1.85, 1.85, 1.87 and 1.88 Å; nearest metal Ga at 2.93 Å", "moved_from_there_Å": 0.17, "in_the_perfect_film_in_r²SCAN": {"C_Q_MHz": 9.6, "η": 0.73}, "C_Q_MHz": {"r²SCAN": -6.8, "LAK": -6.8, "HSE06": -7.1}, "η": {"r²SCAN": 0.54, "LAK": 0.57, "HSE06": 0.56}}], "other_atoms_within_4_Å": {"columns": "the atom (and its neighbours), its distance from the defect in Å, C_Q in MHz in the perfect film in r²SCAN, the same here in r²SCAN, LAK and HSE06, and η here in r²SCAN", "rows": ["O 138 (In2Ga) 1.61 6.37 4.42 4.12 4.64 0.10", "In 20 (5 O) 2.58 -410 -336 -334 -358 0.42", "In 17 (6 O) 2.59 166 209 205 219 0.96", "O 96 (In2Ga) 2.82 4.67 4.24 3.86 4.50 0.55", "O 142 (InGa2) 2.86 5.14 5.16 4.85 5.36 0.71", "In 23 (5 O) 2.86 -194 -186 -183 -194 0.94", "In 15 (5 O) 2.87 125 144 140 153 0.77", "O 82 (InGa2) 2.90 5.37 5.06 4.73 5.28 0.43", "O 100 (In2Ga) 2.98 5.93 6.04 5.58 6.27 0.71", "O 133 (In2Ga) 3.03 5.12 4.75 4.27 5.05 0.54", "In 22 (6 O, was 5 O) 3.14 117 111 111 117 0.73", "O 79 (In2Ga) 3.27 4.35 5.30 4.86 5.54 0.43", "O 104 (In2Ga) 3.50 4.83 5.27 4.92 5.54 0.42", "In 6 (5 O, was 6 O) 3.66 247 -383 -379 -406 0.51", "O 75 (In2Ga) 3.72 4.30 4.17 3.95 4.29 0.66", "O 89 (In2Ga) 3.73 4.74 4.81 4.52 4.97 0.29", "O 146 (InGa2, was In2Ga2) 3.88 1.47 3.14 2.92 3.30 0.18", "O 105 (In2Ga2) 3.99 2.18 2.84 2.70 2.91 0.24"]}, "run_times": ["r²SCAN ground state, with core levels and field gradients, in VASP, 2 runs (180 to 181 atoms): 780 to 903 s each on 16 vCPUs (AMD EPYC).", "LAK ground state, with core levels and field gradients, in VASP (181 atoms): 805 s on 16 vCPUs (Intel Xeon).", "HSE06 ground state, with core levels and field gradients, in VASP (181 atoms): 3,003 s on 16 vCPUs (Intel Xeon)."]}